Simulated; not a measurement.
{"formula": "La8GeAs3Se4", "space_group": "R-3m", "property": "plasma frequency and Fermi velocity", "method": {"name": "r²SCAN+rVV10", "program": "The DFT code and BoltzTraP2 26.3.1", "known_error": "In our tests on 28 metals, its plasma frequencies missed the measured ones by 13% in the median and were mostly too high, most of all in the magnets Fe and FeSn, at 1.7 and 2.6 times the measured."}, "notes": ["BoltzTraP2 interpolated the bands from 146 irreducible k-points. The sums over the Fermi surface are at 300 K, without spin–orbit coupling. The plasma frequency is Drude's, unscreened. All electrons are taken to have one mean free path λ, which isn't calculated. Correlations that make electrons heavier are left out."], "values": {"plasma_frequency_eV": 3.8, "rms_fermi_velocity_1e5_m_per_s": 6.86, "resistivity_times_mean_free_path_1e-16_ohm_m2": 23.9, "lowest_plasma_frequency_eV": 3.77, "highest_plasma_frequency_eV": 3.81, "resistivity_times_mean_free_path_along_best_axis_1e-16_ohm_m2": 23.8, "resistivity_times_mean_free_path_along_worst_axis_1e-16_ohm_m2": 24.1}, "structure": {"cell": {"a": 8.691, "c": 21.285}, "sites": [["La", "6c", 0, 0, 0.253], ["La", "18h", 0.1658, 0.8342, 0.0803], ["Ge", "3a", 0, 0, 0], ["As", "9e", 0.5, 0, 0], ["Se", "3b", 0, 0, 0.5], ["Se", "9d", 0.5, 0, 0.5]], "relaxed_in": "r²SCAN+rVV10", "starting_structure": "a calculated one from the Alexandria database"}, "ground_state": {"method": "r²SCAN+rVV10", "program": "dft", "energy_above_hull_meV_per_atom": 1, "magnetic_order": "none"}, "notes_on_the_results": {"notes": ["The plasma frequency is 3.81 eV in the ab plane and 3.77 along c, with a root mean square of 3.80. On their own k-mesh, these sums have 0.34 states per eV and atom at the Fermi level.", "The resistivity times λ is 23.8 × 10⁻¹⁶ Ω m² in the ab plane and 24.1 along c, with a harmonic mean of 23.9."]}, "run_times": {"this_property": ["r²SCAN+rVV10 single point with band energies, 5 runs (16 atoms, 5×5×5 k-mesh): from 21 s (bands at 28 k-points) to 54 s (bands at 320 k-points) on 16 vCPUs, summing to 3.1 min.", "BoltzTraP2, band interpolation and Boltzmann transport, 3 runs (16 atoms): from 3 s (5 bands, 28 irreducible k-points) to 3 s (4 bands, 146 irreducible k-points) on 4 vCPUs (Intel Xeon), summing to 9 s.", "Together these used 51 vCPU-minutes."]}}